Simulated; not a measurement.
{"film": "amorphous In–Ga oxide (In:Ga = 3:1)", "defect": "one H in an oxygen vacancy", "method": "Plane-wave PAW DFT in VASP 6.6.1, with the potentials In_d, Ga_d_GW, Zn, O and H, at 450 eV, in a periodic amorphous cell of about 72 metal atoms, made self-consistent at the one k-point (¼, ¼, ¼). Each run begins with a rough one in PBEsol, which in a charged cell gives a BRMIX warning, as it starts from neutral atoms. Every run is a single point at a structure that r²SCAN relaxed in our DFT code, in a cell that a learned potential had quenched. A defect's structure is a minimum from a search about one site. It needn't be the lowest there, nor its charge the stable one. The cell has one defect for about 100 O, and a uniform background cancels any charge. Its O are matched to the perfect film's by the least movement, which also names any vacant site, and a distance from the defect is from the nearest of that site and its H. r²SCAN and LAK are meta-GGAs, and HSE06 is a screened hybrid. A quadrupole coupling, as NMR sees it, is C_Q = eQV_zz/h, where V_zz is the largest principal value in size of the electric field gradient at the nucleus, with the atoms at rest and no spin. η is that tensor's asymmetry, from 0 to 1, and near 1 the sign of C_Q means little. Q is 2.85783 for ²H, −25.58 for ¹⁷O, 772 for ¹¹⁵In, 107 for ⁷¹Ga and 122 for ⁶⁷Zn, in mb (Pyykkö, Mol. Phys. 116, 1328, 2018), the last good to 8%. The cores are frozen, so their polarisation is left out. The atoms described are any H, any hydroxyl's O, the nearest metal to any H on metal and, where electrons are trapped, the nearby metal or pair of metals whose spheres gain most s electrons in r²SCAN. Beside an H, those must also match the metals that hold the electrons in our DFT code. If that leaves no O or no metal, the most changed one is added, which is that within 4 Å whose 1s level the defect moves most, up or down. In, Ga and Zn count as bonded to O within 2.65, 2.35 and 2.5 Å, and to H within 2.45, 2.2 and 2.25, and H to O within 1.3.", "film's_making": "The film is modelled by 8 cubic, periodic and stoichiometric cells of 180 atoms, with no surface and no hydrogen of their own. A learned potential cooled each from a melt, at 10 K/ps from 1,900 to 700 K, at no pressure. r²SCAN relaxed the cells to zero pressure, though a cube keeps a shear stress of about 1 GPa, and aged them: it put a vacancy (neutral, and +2) or a proton at each O, or a hydride beside each metal atom, relaxed, undid that and relaxed again, and kept any form that was over 0.04 eV lower with no O–O or metal–metal bond. A wider search can still find lower ones. A sputtered or ALD film isn't made so, and its structure may differ.", "known_errors": "Against PySCF's r²SCAN with all electrons in 11 small molecules, the gradients at In, Ga and Zn were on average 10 to 12% too small with the usual potentials, and 2 to 4% with semicore ones, which free the next s and p shells. With either they were about 4% too small at O, and 3% too large at H. In four cells of amorphous InGaZnO₄, semicore potentials raised In's by 10%, Ga's by 9% and Zn's by 4%. No value here is corrected for that. In five defects' cells with the usual potentials, a cutoff of 600 eV or four k-points moved an element's in r²SCAN by under 1% on average. No larger cell was tried, and no second code has repeated a film.", "lab_check": "Against seven measured couplings of Zn, Ga and O in crystalline oxides and hydroxides, r²SCAN's median miss was 20%, which misses our bar of 15%, LAK's 20% and HSE06's 18%. r²SCAN's were 20 to 26% too small at three Ga, 43% at the one Zn, and up to 17% too large at three O. With semicore potentials, which we tried afterwards, its median miss was 18%. We found none at In or H, or in a film.", "series": "Quadrupole couplings: single H atoms in oxygen vacancies in amorphous In–Ga oxide (In:Ga = 3:1)", "cell": {"name": "cell 8, site 112", "atoms_with_no_defect": "In54 Ga18 O108", "side_Å": 13.25, "film's_density_g/cm³": 6.51}, "charge": "+1", "hydrogen_is": "H on metal", "metals_about_the_vacant_site_in_the_perfect_film": "In3Ga", "atoms_within_4_Å_of_the_defect_or_described_below,_by_their_numbers_in_this_cell,_xyz_in_Å": "the vacant site: -0.45 0.13 0.28; H 179: 0.00 0.00 0.00; In 4: 0.35 1.39 -1.23; In 48: -0.16 -1.96 0.12; Ga 65: -2.80 -0.02 0.95; O 136: -1.91 -1.73 1.42; In 30: -0.46 2.02 2.12; O 86: -0.67 2.79 0.13; O 84: -1.95 0.62 2.54; O 168: -0.83 -2.17 -1.78; O 96: 1.74 -2.20 0.89; O 154: -1.36 1.09 -2.42; O 129: -3.11 1.69 0.23; O 116: 1.87 0.36 -2.44; O 110: 1.60 1.89 2.09; O 95: 3.30 0.28 0.28; O 104: -3.49 -0.98 -0.54; O 157: 2.02 2.75 -0.78; In 39: -1.26 -1.21 3.52; In 52: -1.59 -0.78 -3.17; Ga 68: 3.44 -0.22 -1.46; O 89: 0.79 -0.94 3.68; Ga 55: -2.35 3.60 -0.19", "nuclei": [{"nucleus": "²H of atom 179", "is": "an H on metal", "neighbours_(and_how_many_O_each_metal_has)": "In at 1.89 Å (5 O), In at 1.97 Å (4 O); nearest O at 2.87 and 2.93 Å", "C_Q_MHz": {"r²SCAN": 0.057, "LAK": 0.059, "HSE06": 0.059}, "η": {"r²SCAN": 0.23, "LAK": 0.23, "HSE06": 0.23}}, {"nucleus": "¹⁷O of atom 136", "is": "the most changed O within 4 Å", "neighbours_(and_how_many_O_each_metal_has)": "Ga at 1.98 Å (5 O), In at 2.19 Å (4 O), In at 2.26 Å (6 O), In at 2.30 Å (5 O)", "from_the_defect_Å": 2.63, "in_the_perfect_film": "Ga at 2.10 Å (5 O), In at 2.20 Å (5 O), In at 2.21 Å (5 O), In at 2.21 Å (6 O)", "moved_from_there_Å": 0.13, "in_the_perfect_film_in_r²SCAN": {"C_Q_MHz": -1.7, "η": 0.47}, "C_Q_MHz": {"r²SCAN": -1.47, "LAK": -1.44, "HSE06": -1.49}, "η": {"r²SCAN": 0.51, "LAK": 0.55, "HSE06": 0.45}}, {"nucleus": "¹¹⁵In of atom 4", "is": "the nearest metal to an H on metal", "neighbours": "O at 2.10, 2.20, 2.20, 2.20 and 2.39 Å; H at 1.89 Å; nearest metal In at 3.04 Å", "from_the_defect_Å": 1.89, "in_the_perfect_film": "O at 2.11, 2.11, 2.20, 2.20, 2.22 and 2.41 Å; nearest metal In at 3.02 Å", "moved_from_there_Å": 0.05, "in_the_perfect_film_in_r²SCAN": {"C_Q_MHz": -139, "η": 0.85}, "C_Q_MHz": {"r²SCAN": -87, "LAK": -86, "HSE06": -92}, "η": {"r²SCAN": 0.42, "LAK": 0.42, "HSE06": 0.45}}], "other_atoms_within_4_Å": {"columns": "the atom (and its neighbours), its distance from the defect in Å, C_Q in MHz in the perfect film in r²SCAN, the same here in r²SCAN, LAK and HSE06, and η here in r²SCAN", "rows": ["In 48 (4 O and 1 H, was 5 O) 1.97 -188 -201 -199 -215 0.77", "Ga 65 (5 O) 2.45 17.5 38.0 38.3 39.0 0.13", "In 30 (5 O, was 6 O) 2.63 -225 216 214 229 0.99", "O 86 (In3Ga) 2.67 4.35 4.58 4.35 4.75 0.17", "O 84 (In2Ga, was In3Ga) 2.75 2.03 2.85 2.65 2.99 0.68", "O 168 (In3) 2.93 5.19 5.17 4.70 5.46 0.53", "O 96 (In2Ga) 2.94 4.35 4.54 4.06 4.84 0.37", "O 154 (In2Ga) 2.98 5.75 5.90 5.46 6.17 0.12", "O 129 (Ga3) 3.08 5.03 5.20 4.88 5.41 0.17", "O 116 (In3Ga) 3.09 2.83 2.74 2.54 2.83 0.71", "O 110 (In3) 3.24 4.82 4.97 4.58 5.26 0.79", "O 95 (In2Ga) 3.32 5.69 5.88 5.42 6.12 0.50", "O 104 (In2Ga) 3.34 4.80 4.73 4.42 4.92 0.53", "O 157 (In4) 3.49 1.22 1.23 1.16 1.31 0.47", "In 39 (6 O) 3.60 174 215 213 226 0.45", "In 52 (4 O) 3.63 222 229 227 242 0.57", "Ga 68 (4 O) 3.74 17.5 17.2 17.3 18.1 0.13", "O 89 (In3) 3.77 4.54 4.55 4.28 4.70 0.59", "Ga 55 (5 O) 3.98 17.8 13.4 13.8 14.0 0.98"]}, "run_times": ["r²SCAN ground state, with core levels and field gradients, in VASP, 2 runs (180 atoms): 496 to 778 s each on 16 vCPUs (AMD EPYC, Intel Xeon).", "LAK ground state, with core levels and field gradients, in VASP (180 atoms): 917 s on 16 vCPUs (AMD EPYC).", "HSE06 ground state, with core levels and field gradients, in VASP (180 atoms): 3,440 s on 16 vCPUs (AMD EPYC)."]}